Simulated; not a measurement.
{"formula": "LaHfCo", "space_group": "P4/nmm", "property": "plasma frequency and Fermi velocity", "method": {"name": "r²SCAN", "program": "The DFT code and BoltzTraP2 26.3.1", "known_error": "In our tests on 28 metals, its plasma frequencies missed the measured ones by 13% in the median and were mostly too high, most of all in the magnets Fe and FeSn, at 1.7 and 2.6 times the measured."}, "notes": ["BoltzTraP2 interpolated the bands from 165 irreducible k-points. The sums over the Fermi surface are at 300 K, without spin–orbit coupling. The plasma frequency is Drude's, unscreened. All electrons are taken to have one mean free path λ, which isn't calculated. Correlations that make electrons heavier are left out.", "The remaining notes are on the crystal's structure and ground state.", "r²SCAN puts the magnetic metals Cr, Fe and Co too low in energy beside many of their compounds, so one that has been made can seem unstable, most of all where that element is among its competing phases."], "structure": {"origin_choice": 2, "cell": {"a": 4.56, "c": 6.275}, "sites": [["La", "2c", 0.25, 0.25, 0.3947], ["Hf", "2a", 0.75, 0.25, 0], ["Co", "2c", 0.25, 0.25, 0.8009]], "relaxed_in": "r²SCAN", "starting_structure": "a calculated one from the Alexandria database"}, "values": {"plasma_frequency_eV": 4.71, "rms_fermi_velocity_1e5_m_per_s": 4.43, "resistivity_times_mean_free_path_1e-16_ohm_m2": 10.3, "lowest_plasma_frequency_eV": 4.18, "highest_plasma_frequency_eV": 5.63, "resistivity_times_mean_free_path_along_best_axis_1e-16_ohm_m2": 7.7, "resistivity_times_mean_free_path_along_worst_axis_1e-16_ohm_m2": 12.4}, "ground_state": {"method": "r²SCAN", "program": "dft", "energy_above_hull_meV_per_atom": 142, "magnetic_order": "none"}, "notes_on_the_results": {"notes": ["The plasma frequency is 4.18 eV in the ab plane and 5.63 along c, with a root mean square of 4.71. On their own k-mesh, these sums have 0.94 states per eV and atom at the Fermi level.", "The resistivity times λ is 12.4 × 10⁻¹⁶ Ω m² in the ab plane and 7.70 along c, with a harmonic mean of 10.3."]}, "run_times": {"this_property": ["r²SCAN single point with band energies, 2 runs (6 atoms, 360 k-points): 16 s (bands at 70 k-points) and 17 s (bands at 165 k-points) on 4 vCPUs (AMD EPYC).", "r²SCAN single point with band energies (6 atoms, 360 k-points, bands at 320 k-points): 11 s on 16 vCPUs (AMD EPYC).", "BoltzTraP2, band interpolation and Boltzmann transport, 2 runs (6 atoms, 5 bands): 3 s (70 irreducible k-points) and 4 s (165 irreducible k-points) on 4 vCPUs (AMD EPYC).", "Together these used 5.6 vCPU-minutes."]}}